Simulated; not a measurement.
{"formula": "Ca2Zr3O8", "space_group": "C2/m", "property": "phonon spectrum", "method": {"name": "harmonic phonons by finite displacements in r²SCAN", "program": "The DFT code for the forces and phonopy 4.13 for the interpolation, with our own scripts for the force constants and sums", "known_error": "In our tests of r²SCAN on insulators without moments, the highest optical frequency at Γ, without any longitudinal shift, was typically 1.3% from the measured one (91 crystals) and the entropy at 298 K 1.2% (62), with nine in ten within about 6 and 4%, but one soft polar mode was 30% too low."}, "notes": ["The force constants are from frozen waves at 6 distinct wavevectors, on a superlattice that is at least 10 Å across.", "The LO–TO splitting is from Born charges and ε∞ found by perturbation theory with r²SCAN.", "The optical frequencies at Γ are without the shift of the longitudinal modes.", "The sums over the modes are given whether or not the crystal survives to each temperature, and leave out anharmonicity and thermal expansion.", "An instability between the calculated wavevectors could be missed, as could a weak one to a uniform strain.", "The Debye temperature is that of a Debye spectrum with the same mean frequency, and can lie far from the usual one, which rests on the sound waves.", "The dispersion's lines are in the reciprocal axes of the conventional cell, and run from Γ up to the wave that doubles the primitive cell. A point with * is interpolated, which is least sure for the lowest branches, and can make a real mode imaginary. At ζ = 0 the longitudinal modes have their shift for that direction.", "Wavevectors q are in the reciprocal axes of the conventional cell.", "The remaining notes are on the crystal's structure and ground state.", "The gap in r²SCAN is typically 20 to 30% too narrow, by our tests."], "caution": "The crystal's structure or ground state is in some doubt; see the notes after the results.", "structure": {"cell": {"a": 11.301, "b": 6.514, "c": 5.422, "beta": 111.2}, "sites": [["Ca", "4i", 0.2799, 0, 0.849], ["Zr", "2a", 0, 0, 0], ["Zr", "4h", 0, 0.2639, 0.5], ["O", "4i", 0.1017, 0, 0.4138], ["O", "4i", 0.3968, 0, 0.5687], ["O", "8j", 0.1109, 0.2185, 0.8974]], "relaxed_in": "r²SCAN", "starting_structure": "a calculated one from the Open Quantum Materials Database"}, "values": {"has_imaginary_modes": false, "highest_frequency_cm-1": 687, "optical_frequencies_at_gamma_cm-1": [109, 129, 166, 179, 187, 195, 207, 220, 222, 229, 238, 256, 277, 290, 292, 306, 316, 337, 366, 372, 374, 418, 423, 434, 447, 447, 456, 463, 482, 515, 530, 543, 548, 629, 640, 644], "highest_longitudinal_frequency_at_gamma_cm-1": 687, "frequencies_at_zone_boundary_cm-1": {"q = (1, 0, 0)": [61, 66, 117, 120, 138, 164, 171, 177, 196, 204, 210, 216, 237, 244, 248, 271, 274, 296, 324, 326, 337, 361, 373, 388, 422, 425, 431, 435, 447, 471, 486, 496, 511, 539, 555, 636, 646, 653, 653], "q = (1/2, 1/2, 1/2)": [73, 102, 112, 114, 142, 162, 164, 176, 188, 204, 214, 225, 247, 255, 273, 279, 284, 298, 309, 331, 352, 358, 377, 377, 405, 405, 436, 445, 464, 469, 495, 501, 535, 536, 585, 589, 638, 656, 665], "q = (1/2, 1/2, 0)": [76, 84, 101, 114, 146, 161, 170, 180, 204, 206, 209, 222, 235, 238, 263, 271, 297, 303, 307, 340, 348, 364, 366, 405, 423, 425, 434, 437, 457, 476, 494, 508, 511, 539, 594, 606, 636, 637, 674], "q = (1, 0, 1/2)": [80, 85, 109, 120, 127, 156, 167, 176, 184, 192, 201, 221, 236, 248, 256, 266, 295, 300, 314, 321, 336, 362, 369, 381, 418, 445, 448, 456, 470, 470, 474, 484, 522, 526, 592, 597, 639, 658, 668], "q = (0, 0, 1/2)": [84, 96, 100, 109, 119, 163, 166, 178, 189, 210, 220, 232, 236, 242, 250, 258, 275, 309, 309, 317, 340, 356, 360, 394, 424, 436, 443, 450, 468, 479, 496, 500, 513, 522, 593, 594, 635, 658, 659]}, "dispersion_cm-1": {"(ζ, 0, 0)": {"ζ = 0": [0, 0, 0, 109, 129, 167, 179, 187, 197, 207, 222, 229, 238, 249, 277, 289, 292, 296, 306, 326, 337, 367, 372, 374, 418, 423, 434, 447, 447, 463, 482, 500, 526, 530, 543, 629, 640, 644, 658], "ζ = 1/2*": [36, 44, 92, 119, 122, 166, 181, 181, 194, 201, 209, 223, 244, 247, 258, 281, 288, 294, 317, 324, 338, 366, 370, 384, 420, 425, 426, 442, 447, 470, 480, 504, 524, 525, 553, 633, 645, 647, 656], "ζ = 1": [61, 66, 117, 120, 138, 164, 171, 177, 196, 204, 210, 216, 237, 244, 248, 271, 274, 296, 324, 326, 337, 361, 373, 388, 422, 425, 431, 435, 447, 471, 486, 496, 511, 539, 555, 636, 646, 653, 653]}, "(0, ζ, 0)": {"ζ = 0": [0, 0, 0, 109, 129, 169, 179, 187, 195, 207, 220, 228, 229, 238, 256, 277, 290, 297, 316, 337, 366, 372, 374, 394, 418, 434, 447, 447, 456, 463, 482, 515, 530, 543, 548, 614, 640, 644, 687], "ζ = 1/2*": [71, 84, 102, 116, 146, 157, 169, 191, 199, 209, 210, 213, 232, 246, 262, 271, 298, 299, 311, 339, 352, 361, 365, 406, 419, 428, 435, 440, 466, 473, 485, 497, 530, 531, 596, 601, 633, 640, 677], "ζ = 1": [61, 66, 117, 120, 138, 164, 171, 177, 196, 204, 210, 216, 237, 244, 248, 271, 274, 296, 324, 326, 337, 361, 373, 388, 422, 425, 431, 435, 447, 471, 486, 496, 511, 539, 555, 636, 646, 653, 653]}, "(0, 0, ζ)": {"ζ = 0": [0, 0, 0, 109, 129, 167, 179, 187, 195, 207, 222, 224, 229, 238, 277, 279, 292, 305, 306, 337, 363, 372, 374, 397, 418, 423, 434, 447, 448, 463, 482, 515, 530, 543, 547, 629, 640, 644, 678], "ζ = 1/4*": [52, 59, 107, 111, 120, 146, 173, 173, 189, 210, 222, 225, 234, 242, 270, 273, 280, 303, 312, 324, 355, 361, 374, 391, 411, 431, 441, 448, 461, 466, 484, 515, 521, 529, 564, 628, 633, 655, 668], "ζ = 1/2": [84, 96, 100, 109, 119, 163, 166, 178, 189, 210, 220, 232, 236, 242, 250, 258, 275, 309, 309, 317, 340, 356, 360, 394, 424, 436, 443, 450, 468, 479, 496, 500, 513, 522, 593, 594, 635, 658, 659]}}, "density_of_states": {"bin_width_cm-1": 40, "percent_of_modes": [0, 2, 8, 4, 9, 10, 8, 8, 7, 6, 7, 9, 6, 4, 3, 4, 5, 0]}, "mean_frequency_cm-1": 344, "mean_frequency_by_element_cm-1": {"Ca": 210, "Zr": 226, "O": 421}, "debye_temperature_of_the_mean_frequency_K": 659, "widest_gap_cm-1": 0, "zero_point_energy_meV_per_atom": 63.9, "vibrational_free_energy_meV_per_atom": {"50 K": 64, "100 K": 62, "200 K": 54, "298 K": 38, "600 K": -47, "1000 K": -217}, "vibrational_entropy_J_per_K_mol_atoms": {"50 K": 1.0, "100 K": 4.2, "200 K": 12.1, "298 K": 19.1, "600 K": 34.3, "1000 K": 46.5}, "isochoric_heat_capacity_J_per_K_mol_atoms": {"50 K": 2.4, "100 K": 7.5, "200 K": 15.4, "298 K": 19.5, "600 K": 23.3, "1000 K": 24.3}, "isochoric_specific_heat_at_298_K_J_per_g_K": 0.526, "mean_on_site_force_constant_N_per_m": {"Ca": 117, "Zr": 379, "O": 187}, "rms_displacement_along_one_axis_at_298_K_Å": {"Ca": 0.083, "Zr": 0.071, "O": 0.082}, "rms_displacement_along_one_axis_at_0_K_Å": {"Ca": 0.048, "Zr": 0.035, "O": 0.055}, "rms_displacement_by_axis_at_298_K_Å": {"Ca": {"a": 0.078, "b": 0.082, "c": 0.087}, "Zr": {"a": 0.079, "b": 0.067, "c": 0.067}, "O": {"a": 0.082, "b": 0.081, "c": 0.082}}}, "ground_state": {"method": "r²SCAN", "program": "dft", "energy_above_hull_meV_per_atom": 59, "magnetic_order": "none"}, "notes_on_the_results": {"notes": ["The zone's boundary is listed only where a wave doubles the cell. The softest mode there has 70% of its kinetic energy on Zr and 25% on O, and moves the atoms mostly along c.", "The spectrum has no gap wider than 6 cm⁻¹.", "The remaining notes are on the crystal's structure and ground state.", "Learned potentials relaxed some other structures of this formula and put them higher, and DFT didn't calculate them, so one may still be lower."]}, "run_times": {"this_property": ["r²SCAN single point, 72 runs: from 12 s (13 atoms, 64 k-points) to 36 s (26 atoms, 32 k-points) on 4 vCPUs (AMD EPYC), summing to 27 min.", "r²SCAN single point, 34 runs (26 atoms, 32 k-points): 6 to 14 s each on 16 vCPUs (AMD EPYC), summing to 6.2 min.", "r²SCAN DFPT permittivity and Born charges with their ground state (13 atoms, 60 k-points, further k-points of its own for the field's response): 19 s on 4 vCPUs (AMD EPYC 9R45).", "phonopy, phonon spectrum and thermal properties from given force constants (13 atoms): 7 s on 4 vCPUs (AMD EPYC).", "phonopy, phonon density of states from given force constants (13 atoms): 3 s on 4 vCPUs (AMD EPYC).", "phonopy, phonon dispersion from given force constants (13 atoms): 2 s on 4 vCPUs (AMD EPYC).", "Together these used 3.5 vCPU-hours."]}}